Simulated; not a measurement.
{"formula": "Sr5PoSe4", "space_group": "I4/m", "property": "relaxed structure and formation energy", "method": {"name": "r²SCAN+rVV10", "program": "our DFT code", "known_error": "On compounds with a large volume per atom in our tests, it missed measured formation enthalpies by 0.06 eV per atom and volumes by 1.7% on average."}, "notes": ["A learned potential took the relaxation's first steps, and DFT finished it. No distortion of lower symmetry was looked for, except any that an order of spins or orbitals brings, so the crystal may be unstable against one.", "The values with spin–orbit coupling rest on a further run, with no atom moved. All the others leave it out. In our tests on six compounds, our DFT code and VASP differed by 0.01 eV per atom on average in the coupling's effect on the formation energy.", "The hull is built from a list of measured and predicted phases of these elements, in the same method. Most of those were relaxed by a learned potential and then loosely by DFT, which in a few left the potential's cell as it was.", "Without spin–orbit coupling, which lowers free atoms of Tl, Pb, Bi and Po, the cohesive energy is too high.", "The density takes Po's mass number as 209.", "A label such as Sr1 counts that element's sites, in the structure's order.", "Our list of phases has no other structure of this formula, so none was compared.", "Nearly all the compounds of Po from which the hull is built are copies of like elements' compounds, so a missing competing phase is likelier than usual.", "Polonium has no stable isotope, so this crystal is radioactive.", "Without spin–orbit coupling, the gap in r²SCAN+rVV10 of a compound of Pb, Bi or Po can be far wider than the real one, as it is in PbTe and Bi₂Te₃.", "With spin–orbit coupling a gap in r²SCAN+rVV10 is usually too narrow, so it needn't be nearer the real one than the gap without."], "structure": {"cell": {"a": 10.047, "c": 6.383}, "sites": [["Sr", "2a", 0, 0, 0], ["Sr", "8h", 0.1876, 0.3937, 0], ["Po", "2b", 0, 0, 0.5], ["Se", "8h", 0.1035, 0.6988, 0]], "relaxed_in": "r²SCAN+rVV10", "before_relaxation": {"source": "a guess, made by putting other elements into another crystal's structure, with its cell estimated from like compounds, by learned potentials and a fit to DFT's volumes", "space_group": "I4/m", "cell": {"a": 10.086, "c": 6.399}, "sites": [["Sr", "2a", 0, 0, 0], ["Sr", "8h", 0.1875, 0.3941, 0], ["Po", "2b", 0, 0, 0.5], ["Se", "8h", 0.1034, 0.6994, 0]]}}, "values": {"formation_energy_eV_per_atom": -2.232, "energy_above_hull_meV_per_atom": 31, "cohesive_energy_eV_per_atom": 4.53, "band_gap_eV": 2.37, "gap_is_direct": false, "least_direct_gap_eV": 2.61, "density_g_per_cm3": 4.96, "volume_Å3_per_atom": 32.22, "magnetic_order": "none", "formation_energy_with_spin_orbit_eV_per_atom": -2.209, "band_gap_with_spin_orbit_eV": 1.98, "least_direct_gap_with_spin_orbit_eV": 2.2, "dimensions_of_bonding": 3, "is_polar": false, "nearest_neighbours_Å": {"Sr–Se": 3.07, "Sr–Po": 3.19}, "neighbours": {"Sr1": "2 Po at 3.19 Å and 4 Se at 3.20 Å", "Sr2": "5 Se at 3.07 to 3.19 Å and 1 Po at 3.32 Å", "Po": "6 Sr (2 at 3.19 and 4 at 3.32 Å) [octahedron]", "Se": "6 Sr at 3.07 to 3.20 Å"}, "lowest_mixture_of_other_formulas": [{"formula": "SrSe", "space_group": "Fm-3m", "share_of_atoms": 0.8, "formation_energy_eV_per_atom": -2.388, "structure_is_from": "the Materials Project"}, {"formula": "SrPo", "space_group": "Fm-3m", "share_of_atoms": 0.2, "formation_energy_eV_per_atom": -1.764}], "energy_above_that_mixture_meV_per_atom": 31}, "notes_on_the_results": {"notes": ["Through its 4 Se, Sr1 shares edges with 4 Sr, and corners with 12 Sr (Sr–Se–Sr 92 to 176°). Through its 5 Se, Sr2 shares edges with 8 Sr, and corners with 9 Sr (Sr–Se–Sr 92 to 176°). That count leaves out Po.", "The formation energy is relative to fcc Sr (ferromagnetic in r²SCAN+rVV10, unlike the real metal; the moments lower that metal by about 8 meV per Sr atom), simple cubic Po and trigonal Se.", "The relaxed crystal is itself among the listed phases, one built by analogy with a form of Sr₅TeSe₄.", "No moments survive from a start with parallel spins.", "The band gap is indirect, from Γ to the zone-boundary point k = (0.5, 0.5, 0). The least direct gap lies at the zone-boundary point k = (0.5, 0.5, 0). Here k is in the reciprocal axes of the conventional cell."]}, "run_times": {"relaxation_and_ground_state": ["The learned potential PET-MAD, first guess at the structure, which DFT may not use (10 atoms): 12 s on 4 vCPUs (AMD EPYC).", "Our DFT code, r²SCAN+rVV10 single point, 3 runs (10 atoms): from 18 s (160 k-points) to 84 s (32 k-points, spin-polarised) on 4 vCPUs, summing to 2.1 min.", "Our DFT code, r²SCAN+rVV10 relaxation (10 atoms, 32 k-points, 4 steps): 1.8 min on 4 vCPUs (Intel Xeon).", "Our DFT code, r²SCAN+rVV10 single point with band energies, 2 runs (10 atoms, 32 k-points): 22 s (bands at 11 k-points) and 28 s (bands at 37 k-points) on 4 vCPUs.", "Our DFT code, r²SCAN+rVV10+SOC single point with band energies, 2 runs (10 atoms, 3×3×3 k-mesh): 45 s (bands at 8 k-points) and 5.7 min (with a search for the band edges over many further k-points) on 16 vCPUs (Intel Xeon).", "Together these used 2.0 vCPU-hours."]}}